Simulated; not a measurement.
{"formula": "EuRhO3", "space_group": "Pnma", "property": "refractive index and optical absorption", "method": {"name": "r²SCAN by independent particles, moved to HSE06's gap, without excitons, local fields, phonons or spin–orbit coupling", "program": "dft", "known_error": "Our tests don't cover a spectrum that fails its checks."}, "notes": ["The remaining notes are on the crystal's structure and ground state.", "r²SCAN puts Eu's filled 4f levels too high, which narrows the gap of a compound of divalent Eu or closes it, and its volume can be 5% too small. It also binds trivalent Eu too weakly, by about 0.6 eV for each Eu atom beyond its usual error, in our test against measurement.", "Beside the open 4f shell of trivalent Ce, Eu or Yb, the gap in r²SCAN usually opens at the 4f levels, and was 4 to 8 times too narrow in our tests on five oxides.", "r²SCAN can choose the wrong magnetic order, or give one to a crystal that really has none."], "caution": "Some of these results are doubtful; see the notes after them.", "values": {"refractive_index_at_589_nm": null, "onset_of_direct_absorption_at_1_per_μm_eV": null}, "structure": {"cell": {"a": 5.745, "b": 7.695, "c": 5.363}, "sites": [["Eu", "4c", 0.0771, 0.25, 0.4754], ["Rh", "4a", 0, 0, 0], ["O", "4c", 0.4645, 0.25, 0.6126], ["O", "8d", 0.1954, 0.5546, 0.6869]], "relaxed_in": "r²SCAN", "starting_structure": "a measured one from the Crystallography Open Database"}, "ground_state": {"method": "r²SCAN", "program": "dft", "energy_above_hull_meV_per_atom": 0, "magnetic_order": "ferromagnetic", "kind_of_order_is_decided_in_this_method": false}, "notes_on_the_results": {"notes": ["The unshifted direct gap is under 0.15 eV. The dipoles grow as one over that gap, and a shift doesn't shrink them, so the absorption near the edge can be far too high. So none of the figures in these notes is given as a value.", "Optical spectrum by independent particles, in the DFT code with r²SCAN, without excitons, local fields, phonons or spin–orbit coupling. Every transition is moved up by 1.77 eV, which makes the least direct gap 1.86 eV, as in HSE06. The band gap in HSE06 is 1.82 eV, and without phonons nothing is absorbed between the two.", "The transition across r²SCAN's least direct gap, at Γ, is forbidden or nearly so: its Kane energy 2|p|²/m is under 0.01 eV. No transition at that point up to 3.0 eV higher has a mean Kane energy of 1 eV. But absorption is strong just above that gap, from transitions at other k-points, so this one doesn't describe the edge, which is given no Kane energy.", "Averaged over polarisations, absorption reaches 1 per μm (10⁴ cm⁻¹) at 1.86 eV, which is 0.05 eV above the band gap of 1.82 eV, and 10 per μm at 1.93 eV. At 589 nm (2.10 eV) it is 61 per μm.", "The polarisations' onsets lie close together: their spread, from where one reaches 1 per μm to where all do, is 0.05 eV.", "Up to 9 eV, the mean ε₂, smoothed by 0.1 eV, has peaks of 20 at 2.1 eV, 11 at 3.8 eV and 5.8 at 7.6 eV.", "With the ions held, the mean permittivity is 9.97 in the static limit, for a long-wave index of 3.16 and a birefringence of 0.469. At 589 nm the mean refractive index is 3.73 (3.39 along a, 4.31 along b and 3.60 along c), with a birefringence of 0.925. That photon's energy lies above the direct gap, so the index there is the real part of a complex one, and can change fast with the wavelength. The mean index doesn't rise from 656 nm to 486, where it is 5.11 and 2.08, so it has no Abbe number.", "Sunlight (AM1.5G) offers 19.2 mA/cm² above the band gap of 1.82 eV, of which a film 500 nm thick on a mirror, with no reflection at its front, absorbs 17.8. With only the radiative loss of a perfect absorber with that gap, the film's efficiency would be 24.8%.", "The shift exceeds the gap that it corrects, so the strength of the absorption near the edge is uncertain. In a magnet one shift for all transitions is crude, and those within an ion's own shell, which colour many such crystals, are missing. Its magnetic order, with its orbitals, has less symmetry than the given structure, and so adds to any difference between polarisations. Domains, or warmth, would average that part out. r²SCAN misplaces the f levels of Eu, so the transitions from or to them are unreliable.", "HSE06 can hold up moments and open a false gap in a compound of a 4d or 5d metal that is really a metal, as many ruthenates and molybdates are.", "The remaining notes are on the crystal's structure and ground state.", "Learned potentials relaxed some other structures of this formula and put them higher, and DFT didn't calculate them, so one may still be lower.", "Its Eu has a moment of about 6 μB, which marks it as trivalent, or nearly so. The real trivalent ion has no moment in its ground state, since its orbital moment, which is left out here, cancels its spin. r²SCAN also puts its one empty majority-spin 4f level at or just above the Fermi level, which closes any real gap or makes it far too narrow.", "The magnetic order is undecided, since an order that lay near or below parallel spins in rougher runs has no final run on this structure.", "A distortion to a lower symmetry shifts atoms by up to 0.04 Å, which is averaged out in the structure that is given."]}, "run_times": {"this_property": ["HSE06 single point with band energies (20 atoms, 36 k-points, bands at 10 k-points, spin-polarised): 92 s on 16 vCPUs (AMD EPYC).", "r²SCAN single point with independent-particle optics (20 atoms, 392 k-points, 196-point k-mesh for the optics, 239 bands, k·p interpolation between the k-points, spin-polarised): 2.4 min on 16 vCPUs (AMD EPYC).", "r²SCAN single point with independent-particle optics (20 atoms, 392 k-points, 1 k-point for the optics, 91 empty bands, spin-polarised): 7.4 min on 16 vCPUs (AMD EPYC).", "Together these used 3.0 vCPU-hours."]}}